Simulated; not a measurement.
{"formula": "Y4NiGa3", "space_group": "Pmm2", "property": "relaxed structure and formation energy", "method": {"name": "r²SCAN", "program": "dft", "known_error": "On magnetic metals in our tests, it missed measured formation enthalpies by 0.08 eV per atom and volumes by 2% on average. Its competing phases and elements may have used any of our builds. Put on one zero, their energies agreed within 0.13 meV per atom in nine of ten, but about one magnetic run in fifty ended in another state."}, "notes": ["A learned potential took the relaxation's first steps, and DFT finished it. No distortion of lower symmetry was looked for, except any that an order of spins or orbitals brings, so the crystal may be unstable against one.", "The hull is built from a list of measured and predicted phases of these elements, in the same method. Most of those were relaxed by a learned potential and then loosely by DFT, which in a few left the potential's cell as it was.", "In our tests the cohesive energies of 22 transition metals missed by 0.4 eV per atom on average, and a compound carries its elements' errors in proportion.", "The states at the Fermi level are averaged over about 0.1 eV.", "A label such as Y1 counts that element's sites, in the structure's order.", "The formation energy is relative to hcp Y (ferromagnetic in r²SCAN, unlike the real metal; the moments lower that metal by about 40 meV per Y atom), ferromagnetic fcc Ni and α-Ga.", "Our list of phases has no other structure of this formula, so none was compared."], "caution": "Some of these results are doubtful; see the notes after them.", "structure": {"cell": {"a": 4.149, "b": 4.168, "c": 10.628}, "sites": [["Y", "1a", 0, 0, 0], ["Y", "1b", 0, 0.5, 0.2982], ["Y", "1c", 0.5, 0, 0.5245], ["Y", "1d", 0.5, 0.5, 0.7929], ["Ni", "1a", 0, 0, 0.7178], ["Ga", "1b", 0, 0.5, 0.588], ["Ga", "1c", 0.5, 0, 0.2283], ["Ga", "1d", 0.5, 0.5, 0.0796]], "relaxed_in": "r²SCAN", "before_relaxation": {"source": "a calculated one from the Alexandria database", "space_group": "Pmm2", "cell": {"a": 3.919, "b": 4.296, "c": 10.973}, "sites": [["Y", "1a", 0, 0, 0], ["Y", "1b", 0, 0.5, 0.3065], ["Y", "1c", 0.5, 0, 0.5281], ["Y", "1d", 0.5, 0.5, 0.7966], ["Ni", "1a", 0, 0, 0.725], ["Ga", "1b", 0, 0.5, 0.587], ["Ga", "1c", 0.5, 0, 0.2311], ["Ga", "1d", 0.5, 0.5, 0.0815]]}}, "values": {"formation_energy_eV_per_atom": -0.62, "energy_above_hull_meV_per_atom": 47, "cohesive_energy_eV_per_atom": 4.33, "band_gap_eV": 0.0, "states_at_fermi_level_per_eV_per_atom": 0.68, "unenhanced_sommerfeld_coefficient_mJ_per_K2_per_mol_of_atoms": 1.6, "density_g_per_cm3": 5.63, "volume_Å3_per_atom": 22.98, "magnetic_order": "ferromagnetic", "kind_of_order_is_decided_in_this_method": true, "net_moment_μB_per_formula_unit": 0.36, "dimensions_of_bonding": 3, "is_polar": true, "nearest_neighbours_Å": {"Ni–Ga": 2.5, "Ga–Ga": 2.62, "Y–Ni": 2.92, "Y–Ga": 3.01}, "neighbours": {"Y1": "1 Ni at 3.00 Å, 6 Ga (4 at 3.06 and 2 at 3.19 Å) and 4 Y at 3.67 Å", "Y2": "7 Ga (4 at 3.03, 1 at 3.08 and 2 at 3.11 Å) and 6 Y (2 at 3.79 and 4 at 3.80 Å)", "Y3": "2 Ni at 2.92 Å, 5 Ga (4 at 3.02 and 1 at 3.15 Å) and 6 Y (2 at 3.53 and 4 at 3.80 Å)", "Y4": "3 Ga (2 at 3.01 and 1 at 3.05 Å), 4 Ni at 3.05 Å and 6 Y (2 at 3.53 and 4 at 3.67 Å)", "Ni": "2 Ga at 2.50 Å (113° apart) and 7 Y (2 at 2.92, 1 at 3.00 and 4 at 3.05 Å)", "Ga1": "2 Ni at 2.50 Å (113° apart) and 7 Y (2 at 3.01, 4 at 3.02 and 1 at 3.08 Å)", "Ga2 and Ga3": "2 Ga at 2.62 Å (106° apart) and 7 Y at 3.03 to 3.19 Å"}, "lowest_mixture_of_other_formulas": [{"formula": "YGa", "space_group": "Cmcm", "share_of_atoms": 0.75, "formation_energy_eV_per_atom": -0.764, "structure_is_from": "the Materials Project"}, {"formula": "YNi", "space_group": "Pnma", "share_of_atoms": 0.25, "formation_energy_eV_per_atom": -0.374, "structure_is_from": "the Materials Project"}], "energy_above_that_mixture_meV_per_atom": 47}, "notes_on_the_results": {"notes": ["DFT often gives a metal weak moments that the real one lacks, so this one's may not be real."]}, "run_times": {"relaxation_and_ground_state": ["The learned potential PET-OMat, first guess at the structure, which DFT may not use (8 atoms): 6 s on 4 vCPUs (AMD EPYC).", "r²SCAN single point, 12 runs (8 atoms): from 8 s (196 k-points, light settings) to 98 s (196 k-points, spin-polarised, light settings) on 4 vCPUs, summing to 9.8 min.", "r²SCAN single point (8 atoms, 486 k-points, spin-polarised): 54 s on 16 vCPUs (Intel Xeon).", "r²SCAN relaxation, 3 runs (8 atoms): from 53 s (486 k-points, 6 steps) to 4.5 min (200 k-points, spin-polarised, 10 steps) on 4 vCPUs, summing to 9.7 min.", "r²SCAN single point with band energies (8 atoms, 486 k-points, bands at 240 k-points, spin-polarised): 3.4 min on 4 vCPUs (Intel Xeon 6975P-C).", "Together these used 1.8 vCPU-hours."]}}